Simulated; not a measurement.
{"formula": "Ag2ZnI4", "space_group": "Pmn2_1", "property": "surface energy and band edges", "of": {"face": "(0 1 0)", "termination": "Ag2I2, with Zn at 1.11 Å beneath it as cut"}, "method": {"name": "r²SCAN+rVV10 on a slab, with HSE06 for the band edges that are marked so", "program": "dft", "known_error": "In our tests on ten faces, ionisation energies were on average 0.4 eV off in HSE06 and 0.8 in r²SCAN, and up to 1.1 and 1.7 too low (MgO), and seven faces' affinities 0.3 and 0.4 eV off on average, and up to 0.9 and 1.2; the surface energy is untested."}, "notes": ["The band edges are the crystal's own, and leave out the face's states in the gap.", "The cut breaks 6.3 Ag–I (2.83 Å) bonds per nm², for the two new faces together.", "The slab is bare and stoichiometric. A learned potential (PET-OMat) chose its cut and starting positions, from which r²SCAN+rVV10 relaxed it, with its middle held. A reconstruction may have been missed.", "The remaining notes are on the crystal's structure and ground state.", "r²SCAN+rVV10 puts Cu's and Ag's filled d levels too high, so such a compound's gap is typically 1 to 2 eV too narrow, and can close.", "With spin–orbit coupling a gap in r²SCAN+rVV10 is usually too narrow, so it needn't be nearer the real one than the gap without."], "values": {"surface_energy_J_per_m2": 0.22, "ionisation_energy_eV": 6.25, "electron_affinity_eV": 3.74, "ionisation_energy_hse06_eV": 6.69, "electron_affinity_hse06_eV": 3.49, "gap_at_face_eV": 2.39, "filled_surface_states_above_valence_top_eV": 0.13, "tensile_surface_stress_averaged_over_directions_N_per_m": 0.0, "outer_atoms_move_out_from_slab_middle_A": {"Ag": -0.84, "I": 0.24}}, "structure": {"cell": {"a": 8.817, "b": 7.617, "c": 7.245}, "sites": [["Ag", "4b", 0.2451, 0.1829, 0], ["Zn", "2a", 0, 0.6758, 0.0072], ["I", "2a", 0, 0.3639, 0.1619], ["I", "2a", 0, 0.6407, 0.6486], ["I", "4b", 0.2525, 0.8264, 0.1117]], "relaxed_in": "r²SCAN+rVV10", "starting_structure": "a calculated one from the Materials Project", "slab": {"atoms": 42, "thickness_A": 22.9, "surface_cell": {"a": 7.25, "b": 8.82, "gamma": 90.0}}}, "ground_state": {"method": "r²SCAN+rVV10", "program": "dft", "energy_above_hull_meV_per_atom": 7, "magnetic_order": "none"}, "notes_on_the_results": {"notes": ["The values leave out spin–orbit coupling, which takes the crystal's gap from 2.52 to 2.28 eV, and can move both band edges.", "Another cut of this face gives 0.27 J/m²."]}, "run_times": {"this_property": ["The learned potential PET-OMat, first guess at the structure, which DFT may not use (14 atoms): 9 s on 4 vCPUs (AMD EPYC).", "The learned potential PET-OMat, screening and relaxations of candidate slabs, 3 runs (at most 128 atoms): from 53 s (1 face) to 6.9 min (13 faces) on 16 vCPUs (AMD EPYC), summing to 8.9 min.", "r²SCAN+rVV10 relaxation in a fixed cell, 11 runs (cell with vacuum): from 28 s (42 atoms, 6 k-points, 5 steps) to 4.2 min (56 atoms, 6 k-points, 8 steps) on 16 vCPUs, summing to 17 min.", "r²SCAN+rVV10 single point, 11 runs (cell with vacuum): from 33 s (28 atoms, 9 k-points) to 93 s (56 atoms, 6 k-points) on 16 vCPUs (Intel Xeon), summing to 9.1 min.", "r²SCAN+rVV10 single point, 9 runs: from 32 s (14 atoms, 36 k-points) to 91 s (28 atoms, 9 k-points, cell with vacuum) on 4 vCPUs (Intel Xeon), summing to 10 min.", "r²SCAN+rVV10 single point with band energies, 5 runs (42 atoms, cell with vacuum): from 1.9 min (9 k-points, bands at 16 k-points) to 3.4 min (9 k-points, bands at 20 k-points) on 16 vCPUs (Intel Xeon), summing to 13 min.", "r²SCAN+rVV10 single point with band energies, 2 runs (14 atoms, bands at 1 k-point): 35 s (24 k-points) and 41 s (3×3×3 k-mesh) on 4 vCPUs (Intel Xeon).", "HSE06 single point, 5 runs: from 55 s (14 atoms, 24 k-points) to 2.2 min (28 atoms, 4 k-points, cell with vacuum) on 16 vCPUs (Intel Xeon), summing to 9.0 min.", "Together these used 16 vCPU-hours.", "These runs were for 6 cuts of its faces together."]}}